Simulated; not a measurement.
{"material": "amorphous La₅₄Ta₄₆ oxide", "family": "optical oxide films and glasses", "design": {"base": "La", "second": "Ta", "second_percent": 46, "third": null, "third_percent": 0, "fourth": null, "fourth_percent": 0}, "nominal_atomic_percent": {"La": 18.24, "O": 66.22, "Ta": 15.54}, "method": "One cell of this glass, which learned potentials quenched from the melt and DFT then relaxed. One cell's values scatter about the glass's. Springs kept the hot anions from pairing. So fast a quench leaves more disorder than a real glass has, and the composition may really crystallise or unmix. VASP then calculated the cells in r²SCAN+rVV10 at one k-point, without spin. A cell counts as relaxed if no force is over 0.15 eV/Å. A learned potential proposes how the ions follow a strain or a field, and directions in which it slides are pinned. That can leave one cell's modulus a fifth too high. The moduli are Voigt's averages, an upper bound. Neighbours are counted within 1.32 times the cation's usual distance to its three nearest anions, and their means are over the cations. The mean bond length averages each kind of bond's median. The formation energy is from the elements' crystals and molecules, whose runs had their own cutoff and k-meshes, with no correction. The electrons' responses are plain r²SCAN's. The spectrum is of independent electrons on a finer mesh, with the empty bands raised by HSE06's shift. Tauc's line is fitted where α is 30,000 to 200,000 per cm, and no gap is given where it ends well below the cells' lowest transitions. The index is at 633 nm, from ε∞ in a finite field, with that spectrum's dispersion.", "check_against_measurements": {"summary": "Against measurements on dense films and bulk glasses of oxides and oxynitrides, this method's mean error, and its root-mean-square error in a change, were: density 1% low and 5% (45 cases); Young's modulus 18% low and 21% (29 cases); index 1% high and 3% (34 cases); dielectric constant κ 3% low and 37% (76 cases); Tauc gap 13% low and 23% (31 cases, and 1 with no value). Over amorphous materials of all sorts, they were 1% high and 2% for 50 bond lengths, and 1% high and 13% for 53 coordination numbers. No formation energy or thermal conductivity was compared.", "properties": {"density": {"bar": "met", "least_change_taken_as_resolved": "12%"}, "Young's modulus": {"bar": "missed, with an error in a change of 21% (23% among films), against a bar of 11% and 64% for predicting no change", "least_change_taken_as_resolved": "26%"}, "refractive index": {"bar": "missed, with an error in a change of 4.1% among films, against a bar of 3.5% and 19% for predicting no change", "least_change_taken_as_resolved": "7%"}, "dielectric constant κ": {"bar": "missed, with an error in a change of 37% (45% among films), against a bar of 15% and 90% for predicting no change", "least_change_taken_as_resolved": "57%"}, "Tauc gap": {"bar": "missed, with an error in a change of 23%, against a bar of 9% and 39% for predicting no change", "least_change_taken_as_resolved": "26%"}, "mean bond length": {"bar": "missed, with an error in a change of 2.7% among films, against a bar of 2% and 22% for predicting no change", "least_change_taken_as_resolved": "4%"}, "mean coordination number": {"bar": "missed, with an error in a change of 13% (15% among films), against a bar of 10% and 69% for predicting no change", "least_change_taken_as_resolved": "17%"}}}, "known_limit": "In the comparison with measurements, five of nine films with much La or Zr had a calculated κ of 1.6 to 1.8 times the measured one, though two of LaLuO₃ had a third too little. So a rise in κ that comes from adding either may not be real.", "atoms_in_the_cell": {"La": 19, "O": 66, "Ta": 15}, "density_g_per_cm3": 6.999, "youngs_modulus_gpa": 85.818, "mean_coordination": 6.559, "mean_bond_length_angstrom": 2.294, "formation_energy_ev_per_atom": -3.477, "static_dielectric_constant": 20.011, "refractive_index": 2.058, "tauc_gap_ev": 4.994, "bulk_modulus_gpa": 70.281, "shear_modulus_gpa": 33.096, "electronic_dielectric_constant": 4.095, "hse06_gap_between_levels_at_gamma_ev": 4.959, "failures": [], "structure_from_the_learned_potential": {"cubic_cell_side_angstrom": 11.655, "positions_angstrom": {"La": [[6.454, 9.254, 8.136], [7.981, 1.893, 8.765], [2.079, 1.033, 0.306], [10.732, 5.25, 8.358], [5.53, 11.496, 11.084], [2.205, 3.792, 6.564], [7.094, 2.639, 1.605], [10.5, 3.13, 4.448], [4.535, 10.966, 3.272], [4.053, 5.231, 0.994], [9.999, 7.6, 11.342], [5.328, 5.791, 5.611], [11.242, 1.345, 7.834], [7.989, 5.777, 2.72], [2.793, 8.812, 0.239], [10.419, 2.735, 11.278], [3.717, 6.48, 9.011], [9.129, 11.122, 5.183], [2.883, 8.897, 6.251]], "O": [[11.429, 1.053, 0.973], [4.679, 3.057, 2.13], [2.468, 7.183, 1.797], [6.114, 6.544, 10.073], [2.846, 1.152, 3.091], [1.687, 4.858, 8.61], [6.877, 9.444, 1.007], [6.307, 2.616, 7.045], [0.917, 6.931, 4.023], [5.312, 9.254, 10.246], [10.564, 9.798, 9.691], [3.012, 6.348, 5.55], [3.589, 2.172, 8.041], [4.418, 4.734, 7.553], [3.802, 10.838, 1.018], [9.078, 5.708, 10.15], [7.437, 11.17, 9.318], [4.706, 6.164, 3.338], [1.795, 1.24, 6.624], [9.774, 6.213, 4.455], [8.015, 0.282, 0.103], [7.316, 10.362, 3.618], [9.048, 6.514, 7.195], [2.287, 8.62, 9.438], [7.252, 6.994, 4.811], [2.323, 3.424, 0.493], [9.906, 0.681, 9.95], [10.13, 6.665, 1.927], [1.061, 2.384, 10.062], [4.127, 3.414, 5.043], [9.577, 10.046, 0.599], [8.134, 9.168, 6.487], [1.408, 2.695, 4.354], [9.003, 3.694, 2.475], [4.056, 4.126, 10.14], [4.879, 7.555, 0.645], [0.935, 10.418, 0.396], [2.52, 6.011, 10.959], [10.061, 8.724, 4.698], [9.218, 0.582, 7.191], [11.215, 0.906, 5.201], [11.473, 7.358, 9.474], [2.575, 4.724, 3.013], [8.341, 1.905, 4.895], [6.309, 0.358, 1.835], [6.456, 4.734, 0.758], [6.751, 4.211, 9.115], [11.388, 3.693, 6.468], [8.122, 3.267, 11.16], [4.84, 7.807, 7.254], [8.06, 8.843, 10.247], [3.315, 0.281, 10.025], [11.336, 9.006, 2.319], [6.701, 4.065, 4.246], [0.625, 8.631, 7.072], [7.794, 6.826, 0.442], [9.515, 11.525, 2.676], [3.505, 8.617, 4.014], [1.227, 11.024, 8.424], [4.111, 10.745, 7.547], [10.006, 3.127, 8.915], [11.592, 4.753, 10.889], [2.663, 10.981, 5.039], [5.593, 1.116, 4.425], [5.757, 1.815, 9.791], [0.623, 11.341, 3.187]], "Ta": [[2.898, 0.305, 8.193], [10.95, 7.522, 3.416], [11.239, 10.893, 1.666], [1.68, 4.245, 10.522], [7.854, 10.828, 1.895], [0.525, 9.003, 8.852], [3.319, 3.065, 3.409], [7.418, 5.068, 10.693], [6.412, 8.037, 11.366], [2.94, 6.841, 3.594], [8.785, 7.535, 5.709], [6.579, 2.447, 5.188], [8.983, 10.752, 10.423], [1.441, 0.707, 4.63], [4.994, 3.273, 8.787]]}}, "structure_relaxed_by_dft": {"cubic_cell_side_angstrom": 11.499, "positions_angstrom": {"La": [[6.303, 9.227, 7.932], [7.902, 1.965, 8.692], [2.07, 0.982, 0.276], [10.657, 5.272, 8.298], [5.427, 11.327, 10.955], [2.194, 3.814, 6.423], [7.052, 2.542, 1.62], [10.311, 3.131, 4.39], [4.458, 10.663, 3.267], [4.082, 5.184, 0.978], [9.92, 7.525, 11.372], [5.333, 5.731, 5.553], [11.144, 1.415, 7.782], [7.865, 5.692, 2.724], [2.71, 8.655, 0.102], [10.302, 2.793, 11.255], [3.715, 6.443, 8.886], [8.97, 11.027, 5.136], [2.709, 8.676, 6.209]], "O": [[11.318, 1.057, 1.042], [4.619, 2.914, 2.039], [2.383, 7.165, 1.814], [5.982, 6.393, 9.988], [2.772, 1.056, 3.038], [1.685, 4.849, 8.506], [6.657, 9.385, 0.967], [6.223, 2.607, 6.954], [1.023, 7.121, 4.133], [5.123, 9.078, 10.046], [10.326, 9.761, 9.376], [2.978, 6.15, 5.491], [3.595, 2.119, 7.881], [4.372, 4.684, 7.445], [3.69, 10.659, 0.976], [9.013, 5.651, 10.104], [7.298, 11.099, 9.15], [4.752, 6.093, 3.257], [1.801, 1.28, 6.467], [9.764, 6.103, 4.495], [7.836, 0.33, 0.13], [7.183, 10.118, 3.6], [8.903, 6.445, 7.181], [2.288, 8.485, 9.029], [7.221, 6.942, 4.759], [2.277, 3.379, 0.587], [9.79, 0.756, 9.898], [10.061, 6.397, 1.959], [1.097, 2.374, 9.92], [4.155, 3.262, 4.886], [9.377, 9.927, 0.567], [8.112, 9.111, 6.436], [1.345, 2.675, 4.205], [9.016, 3.593, 2.39], [3.947, 4.059, 10.039], [4.773, 7.491, 0.669], [0.851, 10.273, 0.232], [2.525, 6.013, 10.856], [9.919, 8.656, 4.512], [9.118, 0.744, 7.092], [11.041, 0.881, 5.09], [11.394, 7.336, 9.585], [2.563, 4.725, 2.994], [8.064, 1.798, 4.694], [6.178, 0.361, 1.915], [6.428, 4.661, 0.826], [6.692, 4.178, 8.979], [11.282, 3.709, 6.415], [8.02, 3.198, 11.007], [4.813, 7.665, 7.089], [7.875, 8.763, 10.102], [3.243, 0.208, 9.799], [11.138, 8.741, 2.035], [6.626, 3.988, 4.114], [0.33, 8.317, 6.951], [7.676, 6.771, 0.494], [9.391, 11.352, 2.654], [3.646, 8.463, 4.075], [1.228, 10.8, 8.103], [4.176, 10.563, 7.351], [9.926, 3.174, 8.848], [11.489, 4.755, 10.814], [2.525, 10.729, 5.055], [5.384, 0.863, 4.584], [5.656, 1.827, 9.766], [0.618, 10.988, 3.151]], "Ta": [[2.916, 0.265, 7.954], [10.87, 7.413, 3.375], [11.069, 10.718, 1.619], [1.715, 4.21, 10.415], [7.711, 10.676, 1.903], [0.439, 8.907, 8.667], [3.228, 2.99, 3.281], [7.348, 5.012, 10.596], [6.301, 7.96, 11.188], [2.965, 6.749, 3.546], [8.75, 7.462, 5.672], [6.309, 2.361, 5.096], [8.823, 10.659, 10.252], [1.393, 0.659, 4.547], [4.94, 3.237, 8.684]]}}, "run_times": ["melt and quench on the learned potential PET-MAD-S 1.6 (with VASP's single points, to correct its pressure), 6 runs (100 to 101 atoms): 8,736 to 13,187 s each on 4 vCPUs (AMD EPYC).", "r²SCAN+rVV10 relaxation in VASP, 6 runs (100 to 101 atoms): 707 to 5,110 s each on 16 vCPUs (AMD EPYC, Intel Xeon).", "r²SCAN response to a field in VASP, 4 runs (100 to 101 atoms): 2,186 to 6,195 s each on 16 vCPUs (AMD EPYC, Intel Xeon).", "r²SCAN+rVV10 force constants in VASP, 4 runs (100 to 101 atoms): 1,415 to 3,190 s each on 16 vCPUs (AMD EPYC).", "r²SCAN+rVV10 elastic constants in VASP, 6 runs (100 to 101 atoms): 1,741 to 4,252 s each on 16 vCPUs (AMD EPYC).", "HSE06 levels in VASP, 4 runs (100 to 101 atoms): 539 to 683 s each on 16 vCPUs (AMD EPYC).", "r²SCAN optical spectrum in VASP, 4 runs (100 to 101 atoms): 830 to 1,655 s each on 16 vCPUs (AMD EPYC)."]}